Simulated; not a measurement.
{"formula": "LiV3O8", "space_group": "P2_1/m", "property": "the optical frequencies, with the atoms that move in each", "method": {"name": "lattice dynamics at Γ, starting from the crystal as relaxed in r²SCAN", "program": "our DFT code", "run_in": "r²SCAN", "as_run": ["Our DFT code calculated the vibrations at Γ by perturbation theory in r²SCAN, for the relaxed crystal."], "in_general": "The harmonic frequencies at the zone centre of the primitive cell are calculated in the ground state's own method and magnetic order, for a metal or an insulator. They leave out the longitudinal shift, anharmonicity and the rest of the zone, so they can't show that a crystal is stable. Against 15 or more crystals' measurements, r²SCAN's and HSE06's highest frequency was typically 2 or 3% off, more if soft. Our DFT code gives the force constants, or VASP the forces on displaced atoms, from which our own scripts take them. The scripts impose the crystal's symmetry and the acoustic sum rule, and find the modes."}, "notes": ["Our DFT code calculated the vibrations at Γ by perturbation theory in r²SCAN, for the relaxed crystal."], "caution": "Some of these results are doubtful; see the notes after them.", "values": {"lowest_optical_vibration_at_Γ_in_cm⁻¹": -7, "highest_vibration_at_Γ_without_the_longitudinal_shift_in_cm⁻¹": 1063}, "structure": {"cell": {"a": 6.687, "b": 3.547, "c": 11.736, "beta": 104.67}, "sites": [["Li", "2e", 0.1839, 0.25, 0.1818], ["V", "2e", 0.6964, 0.25, 0.0381], ["V", "2e", 0.7304, 0.25, 0.3069], ["V", "2e", 0.8691, 0.25, 0.5808], ["O", "2e", 0.0527, 0.25, 0.4286], ["O", "2e", 0.1809, 0.25, 0.6758], ["O", "2e", 0.3928, 0.25, 0.9589], ["O", "2e", 0.5043, 0.25, 0.22], ["O", "2e", 0.6695, 0.25, 0.4506], ["O", "2e", 0.7628, 0.25, 0.6884], ["O", "2e", 0.8224, 0.25, 0.938], ["O", "2e", 0.8738, 0.25, 0.1731]], "relaxed_in": "r²SCAN", "starting_structure": "a calculated one from the Materials Project"}, "notes_on_the_results": {"notes": ["Optical vibrations at Γ in cm⁻¹, each with the element that has the largest share of its kinetic energy: 7i (96% Li), 9 (95% Li), 67 (77% V), 76 (57% O), 79 (70% V), 84 (51% V), 103 (70% V), 120 (63% V), 143 (73% V), 148 (49% O), 152 (51% V), 174 (64% V), 189 (66% Li), 190 (51% Li), 198 (41% O), 216 (85% O), 216 (63% O), 217 (53% O), 223 (59% O), 233 (67% O), 244 (84% O), 247 (85% O), 250 (90% O), 253 (72% O), 261 (65% O), 263 (79% O), 269 (79% O), 272 (70% O), 273 (87% O), 282 (71% O), 286 (76% O), 289 (77% O), 310 (73% O), 316 (71% O), 319 (92% O), 320 (92% O), 321 (91% O), 326 (77% O), 337 (49% O), 346 (85% Li), 360 (45% Li), 393 (86% O), 394 (75% O), 453 (88% O), 458 (94% O), 465 (94% O), 485 (88% O), 489 (89% O), 505 (96% O), 509 (83% O), 525 (84% O), 526 (84% O), 546 (99% O), 572 (76% O), 599 (69% O), 630 (98% O), 634 (65% O), 667 (99% O), 723 (87% O), 729 (81% O), 744 (97% O), 811 (74% O), 834 (82% O), 978 (75% O), 993 (76% O), 1007 (75% O), 1014 (74% O), 1049 (74% O), 1063 (74% O). In a polar crystal these are the transverse frequencies.", "The lowest frequency is too near zero to tell whether the crystal would distort, since for such a vibration a real one under 48 cm⁻¹ can't be told from an imaginary one.", "With an imaginary vibration, no element's frequency in step with its copies is given, nor the root mean square of all."], "on_the_method": {"caveats": ["The lowest frequency is too near zero to tell whether the crystal would distort, since for such a vibration a real one under 48 cm⁻¹ can't be told from an imaginary one."]}}, "run_times": {"this_calculation": ["Our DFT code, r²SCAN DFPT Γ-point phonons with their ground state (24 atoms, 60 k-points): 73 s on 16 vCPUs (Intel Xeon)."]}}